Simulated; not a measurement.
{"formula": "BaGe", "space_group": "Cmcm", "property": "relaxed structure and formation energy", "method": {"name": "r²SCAN", "program": "dft", "known_error": "On alloys and other crystals with few anions or none in our tests, it missed measured formation enthalpies by 0.05 eV per atom and volumes by 1.5% on average."}, "notes": ["A learned potential took the relaxation's first steps, and DFT finished it. No distortion of lower symmetry was looked for, except any that an order of spins or orbitals brings, so the crystal may be unstable against one.", "The hull is built from a list of measured and predicted phases of these elements, in the same method. Most of those were relaxed by a learned potential and then loosely by DFT, which in a few left the potential's cell as it was.", "The states at the Fermi level are averaged over about 0.1 eV.", "The formation energy is relative to bcc Ba and diamond Ge.", "Our list of phases has no other structure of this formula, so none was compared."], "values": {"formation_energy_eV_per_atom": -0.719, "energy_above_hull_meV_per_atom": 0, "cohesive_energy_eV_per_atom": 3.68, "band_gap_eV": 0.0, "states_at_fermi_level_per_eV_per_atom": 0.23, "unenhanced_sommerfeld_coefficient_mJ_per_K2_per_mol_of_atoms": 0.53, "density_g_per_cm3": 5.27, "volume_Å3_per_atom": 33.11, "magnetic_order": "none", "dimensions_of_bonding": 3, "is_polar": false, "nearest_neighbours_Å": {"Ge–Ge": 2.65, "Ba–Ge": 3.45}, "neighbours": {"Ba": "7 Ge (4 at 3.45, 2 at 3.51 and 1 at 3.61 Å) and 8 Ba (2 at 3.94 and 6 at 4.32 Å)", "Ge": "2 Ge at 2.65 Å (109° apart) and 7 Ba (4 at 3.45, 2 at 3.51 and 1 at 3.61 Å)"}, "lowest_mixture_of_other_formulas": [{"formula": "Ba7Ge6", "space_group": "Pnma", "share_of_atoms": 0.65, "formation_energy_eV_per_atom": -0.69, "structure_is_from": "the Materials Project"}, {"formula": "Ba3Ge4", "space_group": "P4_2/mnm", "share_of_atoms": 0.35, "formation_energy_eV_per_atom": -0.687, "structure_is_from": "the Materials Project"}], "energy_above_that_mixture_meV_per_atom": -30}, "measured": ["Measured at an unlisted temperature: a = 5.057 Å, b = 11.942 Å and c = 4.299 Å (Rieger and Parthé, Acta Crystallographica 22, 919, 1967; COD 2311050). The relaxed volume is 2.0% larger. In the measured cell, the relaxed fractional coordinates put every atom within 0.05 Å of its measured place.", "Measured: volume 32.45 Å³/atom (diffraction)."], "structure": {"cell": {"a": 5.08, "b": 12.063, "c": 4.322}, "sites": [["Ba", "4c", 0, 0.1365, 0.25], ["Ge", "4c", 0, 0.4361, 0.25]], "relaxed_in": "r²SCAN", "before_relaxation": {"source": "a measured one from the Crystallography Open Database", "space_group": "Cmcm", "cell": {"a": 5.057, "b": 11.942, "c": 4.299}, "sites": [["Ba", "4c", 0, 0.14, 0.25], ["Ge", "4c", 0, 0.436, 0.25]]}}, "notes_on_the_results": {"notes": ["The Ba₃Ge₄ in the mixture lies 2 meV per atom below a measured form, which is in space group Cmmm (COD 1537183).", "The relaxed crystal is itself among the listed phases, one from the Materials Project, and the Materials Project or the COD lists a sample in its space group.", "No moments survive from a start with parallel spins.", "It has no gap, as the valence and conduction bands overlap, by at least 0.51 eV."]}, "run_times": {"relaxation_and_ground_state": ["r²SCAN single point, 3 runs (4 atoms): from 2 s (240 k-points, light settings) to 7 s (240 k-points, spin-polarised, light settings) on 4 vCPUs (AMD EPYC), summing to 15 s.", "r²SCAN relaxation (4 atoms, 270 k-points, 5 steps): 14 s on 4 vCPUs (AMD EPYC).", "r²SCAN relaxation (4 atoms, 1,760 k-points, 4 steps): 14 s on 16 vCPUs (AMD EPYC).", "r²SCAN single point with band energies, 3 runs (4 atoms, 336 k-points): from 4 s (bands at 32 k-points) to 8 s (bands at 268 k-points) on 4 vCPUs (AMD EPYC), summing to 16 s.", "r²SCAN single point with band energies (4 atoms, 336 k-points, bands at 878 k-points): 7 s on 16 vCPUs (AMD EPYC).", "Together these used 8.6 vCPU-minutes."]}}